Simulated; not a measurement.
{"formula": "Au4SnP10", "space_group": "R3m", "property": "a calculation that gave no result", "of": {"calculation": "the vibrations' shifts with pressure"}, "method": {"name": "the vibrations' shifts with pressure, for the crystal as relaxed in r²SCAN", "program": "dft"}, "structure": {"cell": {"a": 7.433, "c": 18.408}, "sites": [["Au", "3a", 0, 0, 0], ["Au", "9b", 0.143, 0.857, 0.4637], ["Sn", "3a", 0, 0, 0.58], ["P", "3a", 0, 0, 0.1301], ["P", "9b", 0.1575, 0.8425, 0.3315], ["P", "9b", 0.1734, 0.8266, 0.8351], ["P", "9b", 0.1739, 0.8261, 0.9541]], "relaxed_in": "r²SCAN", "starting_structure": "a calculated one, made by putting other elements into a structure from the Materials Project or the Crystallography Open Database and relaxing it with the learned potential PET-OMat"}, "ground_state": {"method": "r²SCAN", "program": "dft", "energy_above_hull_meV_per_atom": 1, "magnetic_order": "none"}, "notes_on_the_results": {"notes": ["No shifts with pressure are given, since the cell has a strain that costs next to nothing."]}, "run_times": {"this_calculation": ["r²SCAN relaxation in a fixed cell, 3 runs (15 atoms, 7×7×7 k-mesh): from 27 s (3 steps) to 70 s (9 steps) on 16 vCPUs, summing to 2.1 min."]}}